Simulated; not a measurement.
{"formula": "Rb2KHgF6", "space_group": "P-1", "property": "effective masses", "method": {"name": "r²SCAN without spin–orbit coupling or phonons, as the bare bands' conductivity masses, averaged over each edge's carriers at 300 K", "program": "The DFT code and BoltzTraP2 26.3.1"}, "notes": ["A carrier's mass is the harmonic mean over directions.", "The distance to the next band is the least at one k-point, among the states within 0.1 eV of the edge.", "A density-of-states mass is that of one band with both spins which would hold as many carriers.", "Spin–orbit coupling on its heavy atoms can change the masses markedly.", "The moments are held in their order, which a real crystal may have lost at 300 K. Another order, even of nearly the same energy, can halve or double a heavy mass.", "Values are capped at 50 mₑ. A heavier mass is only rough, and the interpolation's noise can make it far too light.", "Coordinates of k are in the reciprocal axes of the conventional cell.", "The remaining notes are on the crystal's structure and ground state.", "r²SCAN can choose the wrong magnetic order, or give one to a crystal that really has none."], "caution": "Some of these results are doubtful; see the notes after them.", "structure": {"cell": {"a": 6.132, "b": 6.556, "c": 6.391, "alpha": 118.38, "beta": 90.68, "gamma": 117.25}, "sites": [["Rb", "2i", 0.2516, 0.5004, 0.7345], ["K", "1a", 0, 0, 0], ["Hg", "1f", 0.5, 0, 0.5], ["F", "2i", 0.1883, -0.0125, 0.35], ["F", "2i", 0.2574, 0.5172, 0.2911], ["F", "2i", 0.3687, 0.0243, 0.807]], "relaxed_in": "r²SCAN", "starting_structure": "a calculated one from the Alexandria database"}, "values": {"electron_mass_mₑ": 8.4, "electron_masses_by_direction_mₑ": {"at 18° from c": 5.2, "at 19° from a": 6.5, "normal to the ac plane": "over 50"}, "electron_density_of_states_mass_mₑ": 5.4, "effective_density_of_conduction_states_at_300_K_per_cm3": 3.1e+20, "conduction_bottom_at": "zone-boundary point k = (0, 0.5, 0)", "distance_to_the_next_conduction_band_of_its_spin_eV": 4.07, "distance_to_the_conduction_bottom_of_the_other_spin_eV": 3.89, "hole_mass_mₑ": 3.4, "hole_masses_by_direction_mₑ": {"normal to the ac plane": 1.2, "at 6° from [10−1]": "over 50", "at 8° from [101]": "over 50"}, "hole_density_of_states_mass_mₑ": 8.2, "effective_density_of_valence_states_at_300_K_per_cm3": 5.9e+20, "valence_top_at": "zone-boundary point k = (0.5, 0, 0)", "distance_to_the_next_valence_band_of_its_spin_eV": 0.81, "distance_to_the_valence_top_of_the_other_spin_eV": 0.16}, "ground_state": {"method": "r²SCAN", "program": "dft", "energy_above_hull_meV_per_atom": 0, "magnetic_order": "ferromagnetic", "kind_of_order_is_decided_in_this_method": false}, "notes_on_the_results": {"notes": ["Electrons, whose edge lies at the zone-boundary point k = (0, 0.5, 0): 5.18 mₑ at 18° from c, 6.48 at 19° from a and 120 normal to the ac plane, with a harmonic mean of 8.44. Their density-of-states mass, that of one band with both spins which would hold as many carriers as all their valleys do, is 5.37 mₑ. At the edge's own wavevector, the next band of its spin lies 5.05 eV higher. Among the states within 0.1 eV of the edge, that vertical distance falls to about 4.07 eV. The other spin's edge lies about 3.89 eV higher.", "Holes, whose edge lies at the zone-boundary point k = (0.5, 0, 0): 1.18 mₑ normal to the ac plane, 73 at 6° from [10−1] and 110 at 8° from [101], with a harmonic mean of 3.44. Their density-of-states mass, that of one band with both spins which would hold as many carriers as all their valleys do, is 8.24 mₑ. At the edge's own wavevector, the next band of its spin lies 0.92 eV lower. Among the states within 0.1 eV of the edge, that vertical distance falls to about 0.81 eV. The other spin's edge lies about 0.16 eV lower.", "The gap of these bands, 0.41 eV, is well under HSE06's, 1.62, so their edges may be other states than the real ones, or have other shapes.", "The remaining notes are on the crystal's structure and ground state.", "The magnetic order is undecided, since the lowest states are too close to rank with confidence.", "The gap depends on the order: in r²SCAN and on the same k-points, another state, with opposed spins and no net moment, has a gap that is 0.13 eV wider.", "In r²SCAN, a gap as narrow as this crystal's is often half the real one, or less."], "on_the_method": {"known_error": "We have no test on magnets or on bands as narrow as its electrons' and holes', whose masses depend strongly on the functional, and whose real carriers often hop as small polarons."}}, "run_times": {"this_property": ["r²SCAN single point with band energies, 5 runs (10 atoms, 6×6×6 k-mesh, spin-polarised): from 18 s (bands at 320 k-points) to 44 s (bands at 265 k-points) on 16 vCPUs, summing to 2.6 min.", "BoltzTraP2, band interpolation and Boltzmann transport (10 atoms, 3 bands, 699 irreducible k-points): 11 s on 4 vCPUs (AMD EPYC).", "Together these used 43 vCPU-minutes."]}}